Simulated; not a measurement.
{"material": "amorphous Al₅₈Si₃₅Ba₇ oxide", "nominal_atomic_percent": {"Al": 21.97, "Ba": 2.65, "O": 62.12, "Si": 13.26}, "how_its_cells_were_made": "The learned potential PET-MAD-S 1.6 cooled 6 melts of about 100 atoms (starting temperature 3600 to 4300 K) at 79 to 94 K/ps, with its pressure corrected to DFT's, to 45% of their starting temperature, and then to 300 K in a few ps. VASP, in r²SCAN+rVV10 without spin, then relaxed each glass's atoms and volume at 0 K. Springs kept the hot anions from pairing. So fast a quench leaves more disorder than a real glass has, and the composition may really crystallise or unmix.", "cell": "Number 5 of 6. One cell's values scatter about the glass's.", "atoms_in_the_cell": {"Al": 22, "Ba": 2, "O": 61, "Si": 13}, "structure": {"method": "A learned potential's quench, last relaxed in r²SCAN+rVV10 by our DFT code.", "cubic_cell_side_angstrom": 11.027, "positions_angstrom": {"Al": [[8.29, 2.58, 2.62], [3.1, 7.3, 10.06], [1.65, 10.23, 3.26], [9.85, 3.95, 8.22], [0.5, 5.8, 1.14], [5.18, 3.89, 6.63], [1.6, 1.06, 1.35], [6.73, 0.89, 6.98], [3.95, 9.51, 8.79], [4.62, 9.52, 3.5], [10.19, 3.43, 0.28], [3.49, 9.94, 0.73], [6.9, 4.99, 9.3], [10.27, 0.96, 3.66], [7.4, 0.07, 4.37], [6.18, 5.22, 3.73], [1.74, 3.54, 2.07], [6.08, 0.62, 1.94], [9.92, 9.02, 4.27], [4.11, 1.89, 0.41], [5.67, 6.92, 8.08], [8.86, 0.0, 0.88]], "Ba": [[3.01, 0.98, 6.11], [2.87, 6.11, 4.23]], "O": [[9.05, 0.53, 10.31], [6.37, 7.94, 6.92], [3.56, 3.69, 7.3], [5.64, 2.19, 6.64], [4.5, 0.27, 1.28], [4.91, 8.44, 4.83], [4.21, 2.71, 9.85], [9.35, 1.17, 2.09], [4.02, 6.58, 0.29], [3.22, 10.42, 4.01], [8.39, 3.16, 0.83], [7.59, 9.19, 9.93], [6.31, 4.66, 10.89], [5.1, 4.66, 5.02], [2.0, 5.24, 1.79], [10.35, 4.65, 1.97], [9.33, 7.85, 5.43], [0.58, 2.56, 1.01], [6.32, 7.79, 0.85], [7.57, 5.99, 4.38], [4.14, 7.59, 8.62], [6.95, 4.06, 2.54], [2.65, 0.86, 10.79], [9.68, 3.15, 6.72], [1.47, 6.83, 9.73], [4.16, 8.62, 1.99], [6.5, 10.45, 5.81], [8.43, 4.47, 8.97], [4.5, 9.83, 7.12], [9.58, 9.55, 1.32], [9.07, 10.53, 4.05], [10.25, 2.71, 9.58], [9.56, 2.95, 3.79], [0.58, 9.13, 4.02], [5.81, 5.12, 7.86], [5.16, 10.2, 9.92], [0.16, 5.04, 8.08], [8.12, 1.19, 5.87], [7.07, 0.01, 0.56], [3.04, 9.02, 10.36], [0.45, 0.33, 9.78], [5.11, 6.23, 2.72], [10.2, 5.55, 4.42], [2.0, 2.08, 8.51], [0.01, 4.95, 10.68], [2.96, 2.35, 1.76], [6.98, 0.47, 8.64], [5.8, 2.33, 1.02], [7.07, 1.48, 3.24], [0.15, 7.43, 1.36], [8.75, 7.23, 0.32], [0.87, 0.8, 3.02], [1.08, 3.77, 3.74], [2.35, 4.48, 9.54], [9.86, 0.76, 7.78], [1.96, 10.3, 1.53], [2.61, 10.65, 8.37], [6.16, 10.32, 3.2], [10.76, 1.11, 5.35], [9.2, 7.68, 3.02], [6.83, 6.79, 9.46]], "Si": [[0.99, 5.35, 9.39], [7.38, 7.77, 10.65], [9.64, 1.59, 6.39], [6.73, 10.58, 9.95], [10.12, 1.08, 9.32], [5.57, 9.09, 6.16], [3.12, 3.27, 8.81], [10.56, 4.22, 3.57], [9.68, 7.98, 1.44], [1.95, 0.67, 9.34], [8.99, 6.67, 4.4], [6.78, 3.64, 0.95], [4.92, 7.21, 1.43]]}}, "density": {"method": "The volume that VASP's r²SCAN+rVV10 gave after the learned potential's quench.", "known_error": "It was 4% from the measured density (root mean square) in 45 oxide glasses and dense films.", "g_per_cm3": 2.74}, "thermal_conductivity": {"method": "Calculated by the harmonic theory of Allen and Feldman, in r²SCAN+rVV10 without spin, by our plane-wave PAW DFT code. That relaxed the cell's atoms again at its volume, to 0.003 eV/Å, and found its force constants by perturbation theory, at 500 eV and Γ. They were interpolated to 4×4×4 wavevectors, with the long-ranged forces of the Born charges. A mode's diffusivity sums its couplings to the others by the heat flux, and we gave that sum's delta function a Gaussian's standard deviation of 1.5 meV, which is four spacings of the lower half of the modes. The modes have Bose–Einstein statistics, and the structure is frozen at every temperature. Anharmonicity, the long free paths of sound waves, any electrons' heat and a film's interfaces are left out.", "known_error": "It usually reads low, and it failed its check on films. For about 55 bulk oxide glasses at room temperature, it gave a median 0.8 of the measured value, and 0.65 to 1.1 for eight in ten. About a quarter of those were measured as diffusivities, which we multiplied by our own heat capacities. For 19 oxide and nitride films the median was 0.8 too, but that range was 0.5 to 1.6, and it predicted the changes between one laboratory's films no better than assuming none. In–Zn and In–Ga–Zn oxides read 0.45 to 0.75, and no oxide of Hf or Zr could be checked. Other temperatures are nearly unchecked, and the cold values can be much lower still, as Si₃N₄'s was at 100 K.", "at_300_k_w_per_m_k": 0.912, "along_x_y_and_z_at_300_k_w_per_m_k": [0.908, 0.977, 0.852], "by_temperature_w_per_m_k": {"100 K": 0.401, "150 K": 0.595, "200 K": 0.735, "250 K": 0.837, "300 K": 0.912, "400 K": 1.01, "500 K": 1.07, "600 K": 1.11}}, "dielectric_response": {"method": "Perturbation theory in r²SCAN+rVV10 by our DFT code, on a shifted 2×2×2 mesh, with the ions' part from the harmonic modes at Γ. One soft mode can dominate that part in a cell.", "known_error": "These weren't themselves checked against measurements. In 356 oxide cells both constants were a median 2% above those of a method in VASP, whose static constant erred by about 25% against measured oxides. That one was 1.6 to 1.8 times too high for five of nine films with much La or Zr, and only 0.4 to 0.6 of the four highest measured constants, those of Nb₂O₅, SrTa₂O₆, LaLuO₃ and a bismuth borate.", "electronic_dielectric_constant": 2.42, "static_dielectric_constant": 6.65, "mean_born_charges_e": {"Al": 2.64, "Ba": 2.58, "O": -1.69, "Si": 3.07}}, "run_times": ["r²SCAN+rVV10 relaxation, perturbation theory with a field and Allen–Feldman sums in our DFT code (98 atoms): 356 s on 16 vCPUs (AMD EPYC)."]}